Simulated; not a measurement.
{"formula": "K2MoBrCl6", "space_group": "P1", "property": "band gap", "method": {"name": "HSE06, without phonons or spin–orbit coupling", "program": "dft", "known_error": "In our one test on a magnet of a 4d or 5d metal HSE06's gap was about 2 eV wider than the measured one, and in 44 magnetic insulators of 3d metals it missed by 0.7 eV on average."}, "notes": ["The least direct gap is taken within one spin.", "An atomic sphere holds only a third to three quarters of a 4d or 5d ion's spin.", "Coordinates of k are in the reciprocal axes of the conventional cell.", "The remaining notes are on the crystal's structure and ground state.", "r²SCAN+U+rVV10 can choose the wrong magnetic order, or give one to a crystal that really has none."], "caution": "The crystal's structure or ground state is in some doubt; see the notes after the results.", "structure": {"cell": {"a": 6.809, "b": 6.622, "c": 8.53, "alpha": 65.76, "beta": 69.53, "gamma": 68.29}, "sites": [["K", "1a", 0, 0, 0], ["K", "1a", 0.374, 0.4649, 0.596], ["Mo", "1a", 0.6087, 0.583, 0.0815], ["Br", "1a", 0.9024, 0.3595, 0.6135], ["Cl", "1a", -0.0152, 0.5684, 0.9217], ["Cl", "1a", 0.237, 0.5856, 0.2487], ["Cl", "1a", 0.4927, 0.9255, 0.8475], ["Cl", "1a", 0.5721, 0.3752, 0.926], ["Cl", "1a", 0.6064, 0.8025, 0.2396], ["Cl", "1a", 0.7299, 0.2361, 0.2977]], "relaxed_in": "r²SCAN+U+rVV10 (U = 2.7 eV on Mo)", "starting_structure": "a calculated one from the Alexandria database"}, "values": {"band_gap_eV": 1.33, "gap_type": "indirect", "valence_top_at": "zone-boundary point k = (0.5, 0.5, 0.5)", "conduction_bottom_at": "zone-boundary point k = (0.5, 0, 0)", "least_direct_gap_eV": 1.39, "least_direct_gap_at": "zone-boundary point k = (0.5, 0.5, 0.5)", "sizes_of_the_largest_moments_within_atomic_spheres_μB": {"Mo": 1.29, "Br": 0.51, "Cl": 0.19}}, "ground_state": {"method": "r²SCAN+U+rVV10", "program": "dft", "energy_above_hull_meV_per_atom": 147, "band_gap_eV": 0.9, "magnetic_order": "ferrimagnetic", "kind_of_order_is_decided_in_this_method": false}, "notes_on_the_results": {"notes": ["Both edges belong to the majority spin.", "The remaining notes are on the crystal's structure and ground state.", "The crystal's relaxation moved far from the starting structure.", "Started from a learned potential's guess instead, DFT relaxes the crystal into another form, with space group P1 and 29.77 Å³ per atom, which is 4 meV per atom lower.", "The magnetic order is undecided, since the lowest states are too close to rank with confidence.", "The gap in r²SCAN+U+rVV10 may be too narrow, but a U on Mo or W can also open a gap in a crystal that is really a metal."]}, "run_times": {"this_property": ["HSE06 single point with band energies, 2 runs (10 atoms, 36 k-points, bands at 8 k-points, spin-polarised): 50 s to 2.4 min each on 16 vCPUs.", "PBEsol+U single point, 2 runs (10 atoms, 12 k-points, spin-polarised): 5 to 6 s each on 4 vCPUs (AMD EPYC).", "PBEsol+U search for the lowest filling of the orbitals (10 atoms, 12 k-points, spin-polarised, light settings): 20 s on 4 vCPUs (AMD EPYC).", "Together these used 53 vCPU-minutes."]}}